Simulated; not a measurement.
{"formula": "Nb4FeCo", "space_group": "I422", "property": "magnetic ordering temperature, exchange couplings and magnons", "method": {"name": "r²SCAN linear response, with a classical Monte Carlo", "program": "The DFT code and UppASD 6.0.2"}, "notes": ["The spins are turned slightly, with all the electrons free to relax, and the energy is mapped on E = −Σ J e·e over pairs of unit vectors, so a positive J favours parallel spins.", "The Curie–Weiss temperature is much rougher than an ordering temperature, and can have the wrong sign where couplings compete.", "A coupling's neighbours are the number of such pairs that an atom of its first site has, on average.", "The remaining notes are on the crystal's structure and ground state.", "r²SCAN puts the magnetic metals Cr, Fe and Co too low in energy beside many of their compounds, so one that has been made can seem unstable, most of all where that element is among its competing phases.", "r²SCAN can give a metal moments that are too large, or that the real one lacks, and can choose the wrong order."], "caution": "Some of these results are doubtful; see the notes after them.", "structure": {"cell": {"a": 6.199, "c": 4.915}, "sites": [["Nb", "8j", 0.3401, 0.8401, 0.25], ["Fe", "2a", 0, 0, 0], ["Co", "2b", 0, 0, 0.5]], "relaxed_in": "r²SCAN", "starting_structure": "a calculated one from the Alexandria database"}, "values": {"neel_temperature_K": 498, "mean_field_temperature_K": 630, "curie_weiss_temperature_K": 14, "model_keeps_the_order": true, "magnon_bandwidth_meV": 509, "fastest_magnon_speed_km_per_s": 110, "slowest_magnon_speed_km_per_s": 76, "mean_spins_with_what_they_induce_μB": {"Fe": 1.37, "Co": 0.55}, "chief_couplings": [{"pair": "Fe–Co", "distance_Å": 2.46, "neighbours": 2, "spins": "parallel", "J_meV": 31.1}, {"pair": "Fe–Co", "distance_Å": 4.38, "neighbours": 4, "spins": "opposed", "J_meV": -2.5}, {"pair": "Fe–Co", "distance_Å": 6.59, "neighbours": 8, "spins": "opposed", "J_meV": -1.1}, {"pair": "Fe–Fe", "distance_Å": 4.92, "neighbours": 2, "spins": "parallel", "J_meV": 15.3}, {"pair": "Fe–Fe", "distance_Å": 5.03, "neighbours": 8, "spins": "opposed", "J_meV": -8.1}, {"pair": "Co–Co", "distance_Å": 4.92, "neighbours": 2, "spins": "parallel", "J_meV": 4.5}, {"pair": "Co–Co", "distance_Å": 5.03, "neighbours": 8, "spins": "opposed", "J_meV": -2.8}]}, "ground_state": {"method": "r²SCAN", "program": "dft", "energy_above_hull_meV_per_atom": 73, "magnetic_order": "antiferromagnetic"}, "notes_on_the_results": {"notes": ["The state that began with all its spins parallel has moments of quite other sizes, and lies 21 meV per spin above this order in r²SCAN, which is far less than in the model. So its spins don't follow the model, and none of these values can be relied on.", "In this calculation it is a metal.", "All of one atom's couplings add up to: Fe +192, Co +118 meV. In such a sum each counts as positive where it favours this order. The model fades them out between 12 and 24 Å, and each sum is of the faded ones, though the chief couplings are given whole. In the model, parallel spins lie 66 meV per spin above this order, with the structure held.", "In the model this order is stable against every small turn, so no spiral, canting or other order lies lower.", "Pairs with the small moments of Co carry 65% of the couplings. Such moments change their size as they turn, which the model leaves out, so the temperatures are rough.", "The magnons are from linear spin-wave theory without anisotropy. The higher magnons would be broadened by the electrons' spin flips.", "The response is on a k-mesh of 500 points, with a smearing of 0.1 eV.", "A metal's distant couplings converge slowly. In our test on 142 metals of up to 16 atoms, by the force theorem, a k-mesh 1.5 times as fine, with the couplings faded out by 36 Å, changed the mean-field temperature by a median 1%. It changed those stiffnesses and magnon speeds that we would give as values by a median 3%, and one in ten by over 14%, and it reversed the order's stability against small turns in 9 of the metals."]}, "run_times": {"this_property": ["r²SCAN single point (12 atoms, 72 k-points, spin-polarised, light settings): 17 s on 4 vCPUs (AMD EPYC).", "r²SCAN single point with exchange couplings (12 atoms, 500 k-points, spin-polarised): 6.4 min on 16 vCPUs (Intel Xeon).", "UppASD, classical Heisenberg Monte Carlo temperature scan with the model's ground state and spin waves (4 spins and 2,436 couplings per cell, supercells of some thousands of spins): 5.2 min on 4 vCPUs (AMD EPYC).", "Together these used 2.1 vCPU-hours."]}}